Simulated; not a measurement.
{"formula": "Ca3Rh", "space_group": "Cmcm", "property": "relaxed structure and formation energy", "method": {"name": "r²SCAN+rVV10", "program": "dft", "known_error": "On layered crystals in our tests, it missed measured formation enthalpies by 0.08 eV per atom and volumes by 1.9% on average. Its competing phases and elements may have used any of our builds. Put on one zero, their energies agreed within 0.13 meV per atom in nine of ten, but about one magnetic run in fifty ended in another state."}, "notes": ["A learned potential took the relaxation's first steps, and DFT finished it. No distortion of lower symmetry was looked for, except any that an order of spins or orbitals brings, so the crystal may be unstable against one.", "The hull is built from a list of measured and predicted phases of these elements, in the same method. Most of those were relaxed by a learned potential and then loosely by DFT, which in a few left the potential's cell as it was.", "In our tests the cohesive energies of 22 transition metals missed by 0.4 eV per atom on average, and a compound carries its elements' errors in proportion.", "The states at the Fermi level are averaged over about 0.1 eV.", "A label such as Ca1 counts that element's sites, in the structure's order.", "The formation energy is relative to fcc Ca and fcc Rh."], "caution": "Some of these results are doubtful; see the notes after them.", "values": {"formation_energy_eV_per_atom": -0.266, "energy_above_hull_meV_per_atom": 12, "cohesive_energy_eV_per_atom": 3.38, "band_gap_eV": 0.0, "states_at_fermi_level_per_eV_per_atom": 0.6, "unenhanced_sommerfeld_coefficient_mJ_per_K2_per_mol_of_atoms": 1.41, "density_g_per_cm3": 3.13, "volume_Å3_per_atom": 29.56, "magnetic_order": "none", "dimensions_of_bonding": 2, "is_polar": false, "nearest_neighbours_Å": {"Ca–Rh": 2.86}, "neighbours": {"Ca1": "2 Rh at 2.86 Å (90° apart) and 6 Ca (4 at 3.71 and 2 at 3.74 Å)", "Ca2": "3 Rh (2 at 2.94 and 1 at 3.22 Å) and 6 Ca at 3.39 to 3.74 Å", "Rh": "8 Ca (2 at 2.86, 4 at 2.94 and 2 at 3.22 Å)"}, "lowest_mixture_of_other_formulas": [{"formula": "Ca5Rh2", "space_group": "C2/c", "share_of_atoms": 0.7, "formation_energy_eV_per_atom": -0.304, "structure_is_from": "Alexandria"}, {"formula": "Ca5Rh", "space_group": "Pnma", "share_of_atoms": 0.3, "formation_energy_eV_per_atom": -0.195, "structure_is_from": "the Materials Project"}], "energy_above_that_mixture_meV_per_atom": 5}, "structure": {"cell": {"a": 4.034, "b": 12.504, "c": 9.378}, "sites": [["Ca", "4c", 0, 0.083, 0.25], ["Ca", "8f", 0, 0.3496, 0.069], ["Rh", "4c", 0, 0.7452, 0.25]], "relaxed_in": "r²SCAN+rVV10", "before_relaxation": {"source": "a calculated one from the Alexandria database", "space_group": "Cmcm", "cell": {"a": 4.117, "b": 12.326, "c": 9.417}, "sites": [["Ca", "4c", 0, 0.0804, 0.25], ["Ca", "8f", 0, 0.3499, 0.0676], ["Rh", "4c", 0, 0.7467, 0.25]]}}, "notes_on_the_results": {"notes": ["The strongest bonds, judged by their lengths, form layers, and the shortest contact between those is Ca–Ca at 3.93 Å.", "The crystal lies 12 meV per atom above another structure of this formula, one built by analogy with a form of Eu₃Rh, in space group Pnma. That structure has a formation energy of −0.278 eV per atom and 29.2 Å³ per atom, and is listed with 16 atoms in its primitive cell. On its own mesh of k-points, that structure's gap is zero in r²SCAN+rVV10.", "No lower state came from starting with parallel or opposed spins. The first, coarse run had moments, which died in the relaxation.", "The Ca–Ca contact of 3.93 Å isn't counted as a bond, but is at most 5% longer than the bonds in Ca metal, so the crystal's bonding may well be three-dimensional after all."]}, "run_times": {"relaxation_and_ground_state": ["The learned potential PET-MAD, first guess at the structure, which DFT may not use (8 atoms): 14 s on 4 vCPUs (AMD EPYC).", "r²SCAN+rVV10 single point, 6 runs (8 atoms): from 9 s (144 k-points, light settings) to 25 s (144 k-points, spin-polarised, light settings) on 4 vCPUs (AMD EPYC), summing to 1.9 min.", "r²SCAN+rVV10 single point, 5 runs: from 9 s (8 atoms, 384 k-points) to 14 s (16 atoms, 72 k-points, spin-polarised, light settings) on 16 vCPUs (AMD EPYC), summing to 57 s.", "r²SCAN+rVV10 relaxation, 2 runs (8 atoms, 162 k-points, spin-polarised, 4 steps): 17 to 19 s each on 16 vCPUs (AMD EPYC).", "r²SCAN+rVV10 single point with band energies (8 atoms, 240 k-points, bands at 168 k-points): 10 s on 16 vCPUs (AMD EPYC).", "Together these used 36 vCPU-minutes."]}}